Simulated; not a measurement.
{"formula": "CrPt4Cu3", "space_group": "I4/mmm", "property": "relaxed structure and formation energy", "method": {"name": "r²SCAN", "program": "our DFT code", "known_error": "On magnetic metals in our tests, it missed measured formation enthalpies by 0.08 eV per atom and volumes by 2% on average. Its competing phases and elements may have used any of our builds. Put on one zero, their energies agreed within 0.13 meV per atom in nine of ten, but about one magnetic run in fifty ended in another state."}, "notes": ["A learned potential took the relaxation's first steps, and DFT finished it. No distortion of lower symmetry was looked for, except any that an order of spins or orbitals brings, so the crystal may be unstable against one.", "The values with spin–orbit coupling rest on a further run, with no atom moved and the spins started along c. All the others leave it out. In our tests on six compounds, our DFT code and VASP differed by 0.01 eV per atom on average in the coupling's effect on the formation energy.", "The hull is built from a list of measured and predicted phases of these elements, in the same method. Most of those were relaxed by a learned potential and then loosely by DFT, which in a few left the potential's cell as it was.", "In our tests the cohesive energies of 22 transition metals missed by 0.4 eV per atom on average, and a compound carries its elements' errors in proportion.", "The states at the Fermi level are averaged over about 0.1 eV.", "A label such as Cu1 counts that element's sites, in the structure's order.", "The formation energy is relative to antiferromagnetic bcc Cr, fcc Pt and fcc Cu.", "Our list of phases has no other structure of this formula, so none was compared.", "r²SCAN puts the magnetic metals Cr, Fe and Co too low in energy beside many of their compounds, so one that has been made can seem unstable, most of all where that element is among its competing phases. In our tests, the formation energies of CoSb, Co₂P, Zr₂Co, HfCo₂, FeGe, FeSi and Cr₃Si lay about 0.1 to 0.2 eV per atom above measured ones, but those of Pt's alloys with Cr or Fe (CrPt₃, FePt, FePt₃ and Fe₃Pt) lay about as far below.", "r²SCAN can give a metal moments that are too large, or that the real one lacks, and can choose the wrong order."], "values": {"formation_energy_eV_per_atom": -0.254, "energy_above_hull_meV_per_atom": 9, "cohesive_energy_eV_per_atom": 4.99, "band_gap_eV": 0.0, "states_at_fermi_level_per_eV_per_atom": 0.57, "unenhanced_sommerfeld_coefficient_mJ_per_K2_per_mol_of_atoms": 1.35, "density_g_per_cm3": 15.51, "volume_Å3_per_atom": 13.69, "magnetic_order": "ferromagnetic", "kind_of_order_is_decided_in_this_method": true, "net_moment_μB_per_formula_unit": 3.15, "formation_energy_with_spin_orbit_eV_per_atom": -0.238, "band_gap_with_spin_orbit_eV": 0.0, "states_at_fermi_level_with_spin_orbit_per_eV_per_atom": 0.58, "dimensions_of_bonding": 3, "is_polar": false, "nearest_neighbours_Å": {"Pt–Cu": 2.65, "Cr–Pt": 2.66}, "neighbours": {"Cr": "8 Pt at 2.66 Å and 4 Cu at 2.75 Å [cuboctahedron]", "Pt": "6 Cu (2 at 2.65 and 4 at 2.66 Å), 2 Cr at 2.66 Å and 4 Pt at 2.75 Å [cuboctahedron]", "Cu1": "8 Pt at 2.66 Å and 4 Cr at 2.75 Å [cuboctahedron]", "Cu2": "8 Pt (4 at 2.65 and 4 at 2.66 Å) and 4 Cu at 2.75 Å [cuboctahedron]"}, "shortest_distances_of_other_pairs_Å": {"Cr–Cr": 3.9}, "lowest_mixture_of_other_formulas": [{"formula": "CrPt2", "space_group": "I4/mmm", "share_of_atoms": 0.375, "formation_energy_eV_per_atom": -0.413, "structure_is_from": "our own calculations"}, {"formula": "PtCu", "space_group": "R-3m", "share_of_atoms": 0.375, "formation_energy_eV_per_atom": -0.184, "structure_is_from": "the Materials Project"}, {"formula": "PtCu3", "space_group": "Pm-3m", "share_of_atoms": 0.25, "formation_energy_eV_per_atom": -0.158, "structure_is_from": "the Materials Project"}], "energy_above_that_mixture_meV_per_atom": 9}, "structure": {"cell": {"a": 3.896, "c": 14.428}, "sites": [["Cr", "2a", 0, 0, 0], ["Pt", "8g", 0, 0.5, 0.1251], ["Cu", "2b", 0, 0, 0.5], ["Cu", "4e", 0, 0, 0.2506]], "relaxed_in": "r²SCAN", "before_relaxation": {"source": "a calculated one from the Alexandria database", "space_group": "I4/mmm", "cell": {"a": 3.914, "c": 14.659}, "sites": [["Cr", "2a", 0, 0, 0], ["Pt", "8g", 0, 0.5, 0.1241], ["Cu", "2b", 0, 0, 0.5], ["Cu", "4e", 0, 0, 0.2508]]}}, "run_times": {"relaxation_and_ground_state": ["The learned potential PET-OMat, first guess at the structure, which DFT may not use (8 atoms): 9 s on 4 vCPUs (AMD EPYC).", "Our DFT code, r²SCAN single point, 7 runs: from 9 s (8 atoms, 100 k-points, spin-polarised) to 30 s (16 atoms, 196 k-points, spin-polarised, light settings) on 4 vCPUs (AMD EPYC), summing to 2.0 min.", "Our DFT code, r²SCAN single point, 4 runs (spin-polarised): from 12 s (16 atoms, 200 k-points, light settings) to 27 s (16 atoms, 400 k-points) on 16 vCPUs (AMD EPYC), summing to 91 s.", "Our DFT code, r²SCAN relaxation, 2 runs (spin-polarised): 12 s (8 atoms, 400 k-points, 6 steps) and 25 s (16 atoms, 200 k-points, 4 steps) on 16 vCPUs (AMD EPYC).", "Our DFT code, r²SCAN single point with band energies (8 atoms, 800 k-points, bands at 184 k-points, spin-polarised): 19 s on 16 vCPUs (AMD EPYC).", "Our DFT code, r²SCAN single point with density of states (8 atoms, 243 k-points, 1,944-point k-mesh for the density of states, spin-polarised): 15 s on 16 vCPUs (AMD EPYC).", "Our DFT code, r²SCAN+SOC single point with density of states (8 atoms, 243 k-points, 1,944-point k-mesh for the density of states): 43 s on 16 vCPUs (AMD EPYC).", "Together these used 63 vCPU-minutes."]}}